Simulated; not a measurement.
{"formula": "BaSrZr2O6", "space_group": "Cmmm", "property": "relaxed structure and formation energy", "method": {"name": "r²SCAN", "program": "dft", "known_error": "On oxides and halides in our tests, it missed measured formation enthalpies by 0.07 eV per atom and volumes by 1% on average. Its competing phases and elements may have used any of our builds. Put on one zero, their energies agreed within 0.13 meV per atom in nine of ten, but about one magnetic run in fifty ended in another state."}, "notes": ["The hull is built from a list of measured and predicted phases of these elements, in the same method. Most of those were relaxed by a learned potential and then loosely by DFT, which in a few left the potential's cell as it was.", "In our tests the cohesive energies of 22 transition metals missed by 0.4 eV per atom on average, and a compound carries its elements' errors in proportion.", "A label such as O1 counts that element's sites, in the structure's order.", "The formation energy is relative to bcc Ba, fcc Sr (ferromagnetic in r²SCAN, unlike the real metal; the moments lower that metal by about 8 meV per Sr atom), ω-Zr (lower in r²SCAN than its usual form) and O₂ molecules.", "The relaxed crystal is itself among the listed phases, one from the Materials Project.", "The gap in r²SCAN is typically 20 to 30% too narrow, by our tests."], "caution": "Some of these results are doubtful; see the notes after them.", "structure": {"cell": {"a": 8.279, "b": 8.332, "c": 4.196}, "sites": [["Ba", "2a", 0, 0, 0], ["Sr", "2b", 0.5, 0, 0], ["Zr", "4f", 0.25, 0.25, 0.5], ["O", "4e", 0.25, 0.25, 0], ["O", "4h", 0.2881, 0, 0.5], ["O", "4j", 0, 0.218, 0.5]], "relaxed_in": "r²SCAN", "before_relaxation": {"source": "a calculated one from the Materials Project", "space_group": "Cmmm", "cell": {"a": 8.434, "b": 8.467, "c": 4.228}, "sites": [["Ba", "2a", 0, 0, 0], ["Sr", "2b", 0.5, 0, 0], ["Zr", "4f", 0.25, 0.25, 0.5], ["O", "4e", 0.25, 0.25, 0], ["O", "4h", 0.2662, 0, 0.5], ["O", "4j", 0, 0.2408, 0.5]]}}, "values": {"formation_energy_eV_per_atom": -3.572, "energy_above_hull_meV_per_atom": 22, "cohesive_energy_eV_per_atom": 6.8, "band_gap_eV": 3.74, "gap_is_direct": false, "least_direct_gap_eV": 3.96, "density_g_per_cm3": 5.78, "volume_Å3_per_atom": 14.47, "magnetic_order": "none", "dimensions_of_bonding": 3, "is_polar": false, "nearest_neighbours_Å": {"Zr–O": 2.09, "Sr–O": 2.73, "Ba–O": 2.77}, "neighbours": {"Ba": "12 O (4 at 2.77, 4 at 2.94 and 4 at 3.18 Å) [BaO₁₂ cuboctahedron]", "Sr": "12 O (4 at 2.73, 4 at 2.94 and 4 at 3.15 Å) [SrO₁₂ cuboctahedron]", "Zr": "6 O (2 at 2.09, 2 at 2.10 and 2 at 2.11 Å) [ZrO₆ octahedron]", "O1": "2 Zr at 2.10 Å (180° apart), 2 Ba at 2.94 Å and 2 Sr at 2.94 Å", "O2": "2 Zr at 2.11 Å (163° apart), 2 Sr at 2.73 Å and 2 Ba at 3.18 Å", "O3": "2 Zr at 2.09 Å (165° apart), 2 Ba at 2.77 Å and 2 Sr at 3.15 Å"}, "shortest_distances_of_other_pairs_Å": {"Ba–Zr": 3.61, "Sr–Zr": 3.61}, "lowest_mixture_of_other_formulas": [{"formula": "BaZrO3", "space_group": "Pm-3m", "share_of_atoms": 0.5, "formation_energy_eV_per_atom": -3.596, "structure_is_from": "the Materials Project"}, {"formula": "SrZrO3", "space_group": "Pnma", "share_of_atoms": 0.5, "formation_energy_eV_per_atom": -3.592, "structure_is_from": "the Materials Project"}], "energy_above_that_mixture_meV_per_atom": 22}, "notes_on_the_results": {"notes": ["DFT reaches this structure both by itself and after a learned potential has taken the relaxation's first steps. Its relaxation looked for no distortion of lower symmetry, except any that an order of spins or orbitals brings. A separate calculation of its harmonic phonons, in the same method, gave an imaginary mode. That may mean that the crystal would distort at 0 K. These values are for the structure as given.", "Through its 12 O, Ba shares faces with 2 Ba, 4 Sr and 8 Zr, and corners with 4 Ba and 8 Sr. Through its 12 O, Sr shares faces with 4 Ba, 2 Sr and 8 Zr, and corners with 8 Ba and 4 Sr. Through its 6 O, Zr shares faces with 4 Ba and 4 Sr, and corners with 6 Zr (Zr–O–Zr 163 to 180°).", "Another structure of this formula, one from the Materials Project in space group P4/mmm, lies 3 meV per atom above the crystal, which counts as a tie, and has nearly the same volume.", "No moments survive from a start with parallel spins.", "The band gap is indirect, from the zone-boundary point k = (0, 0, 0.5) to Γ. The least direct gap lies at Γ. Here k is in the reciprocal axes of the conventional cell."]}, "run_times": {"relaxation_and_ground_state": ["The learned potential PET-MAD, first guess at the structure, which DFT may not use (10 atoms): 9 s on 4 vCPUs (Intel Xeon).", "r²SCAN single point, 2 runs (10 atoms, 64 k-points, spin-polarised): 9 to 11 s each on 4 vCPUs (Intel Xeon).", "r²SCAN single point (10 atoms, 250 k-points): 3 s on one H100 GPU.", "r²SCAN relaxation, 2 runs (10 atoms, 5 steps): 6 s (48 k-points) and 15 s (64 k-points) on 4 vCPUs.", "r²SCAN single point with band energies, 4 runs (10 atoms, 64 k-points): from 6 s (bands at 10 k-points) to 20 s (bands at 50 k-points) on 4 vCPUs (Intel Xeon), summing to 46 s.", "Together these used 6.4 vCPU-minutes and 3 s of an H100."]}}